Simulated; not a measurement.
{"material": "CuAu(101) on ZrO₂(−111) (baddeleyite structure)", "family": "metal films on oxides and halides", "design": {"metal": "CuAu(101)", "substrate": "ZrO2(-111)"}, "interface": "CuAu(101) on ZrO₂(−111) (baddeleyite structure)", "metal_structure": "L1₀", "model": "A clean film on a clean face, at 0 K. It is strained to a common cell with at least six of its atoms to a layer, and never to a smaller one or a multiple of that, even where the two lattices match, so it usually meets the face at many different sites. The work of adhesion is the work to part them, or twice the metal's surface energy if that is less. The contact angle follows from it by the Young–Dupré equation.", "method": "r²SCAN+rVV10 with PAW at 450 eV, in the DFT code. The learned potential PET-MAD searched for the face's reconstruction and the film's placing, and DFT relaxed the lowest that it found, with the ceramic's lower half held and the film's outer layers rigid. There is no dipole correction. Each material's crystal and surface energy, and an insulator's band edges, were calculated once beforehand, and aren't among this design's timed runs.", "check_against_measurements": {"summary": "The work of adhesion was compared with published wetting, mostly read at second hand (Harding 1970, Ogino 1973, Li 1992, Gladkikh 2015, and others). Nearly all is of liquid drops, whose works were divided by 0.78, the median ratio of the liquids' measured tensions to the calculated surface energies. On 46 pairs, changes were 0.73 J/m² off, against 0.84 for predicting none, but changes of substrate alone were no better than predicting none, and Fe, Co and Ni on silica came out about 1 J/m² too low. So the least change is supported only for a change of metal. A single contact angle, fitted to all pairs, does better, at 0.60. Pairs that reacted in the laboratory were left out, though some are allowed here, such as Ti on MgO. The angle was not scored, and the height and the barrier are unchecked. Three pairs that were found later, on Y₂O₃ and BaTiO₃, were missed by 0.4 to 0.6 J/m², and leave those figures nearly as they are. Only 16 of the listed crystals were compared, so the rest are unchecked, as are films of Sb, Bi and compounds.", "properties": {"work of adhesion": {"bar": "missed, with an error in a change of 0.73 J/m² where at most 0.45 was allowed, and 73% of signs right where 80% were needed", "least_change_taken_as_resolved": "0.8 J/m²"}}, "failed": {"a work of adhesion's change between two substrates": "an error in a change of 0.68 J/m², against a bar of 0.45 and 0.60 for predicting no change"}}, "warnings": ["The film is perfectly ordered, and none of its elements is let gather at a face. Its contact angle is only formal."], "work_of_adhesion_J_per_m2": 0.86, "work_to_part_J_per_m2": 0.86, "work_to_part_before_sides_relax_J_per_m2": 1.09, "work_to_part_by_PET_MAD_J_per_m2": 0.43, "given_back_as_sides_relax_J_per_m2": {"film": 0.08, "ceramic": 0.15}, "contact_angle_degrees": 113, "metal_surface_energy_J_per_m2": 1.41, "ceramic_surface_energy_mean_of_both_faces_J_per_m2": 1.38, "first_layer_above_highest_ceramic_atom_angstrom": 1.93, "first_layer_to_nearest_ceramic_atom": {"Au–O": {"least_angstrom": 2.26, "mean_angstrom": 2.89, "film_atoms": 7, "film_atoms_near_the_least": 1, "near_means_within_angstrom": 0.35}, "Au–Zr": {"least_angstrom": 3.02, "mean_angstrom": 3.46, "film_atoms": 7, "film_atoms_near_the_least": 2, "near_means_within_angstrom": 0.35}, "Cu–O": {"least_angstrom": 1.95, "mean_angstrom": 2.69, "film_atoms": 7, "film_atoms_near_the_least": 3, "near_means_within_angstrom": 0.35}, "Cu–Zr": {"least_angstrom": 3.04, "mean_angstrom": 3.38, "film_atoms": 7, "film_atoms_near_the_least": 4, "near_means_within_angstrom": 0.35}}, "in_the_top_angstrom_of_a_cell_of_the_bare_face": "4 O and 1 Zr", "area_angstrom2": 88.7, "film_principal_strains": [0.0111, -0.0291], "angle_as_laid_between_film_shortest_in_plane_bond_and_face_shortest_repeat_degrees": 21.1, "k_mesh": [4, 2, 1], "electron_barrier_with_HSE06_edges_eV": 1.73, "ceramic_HSE06_gap_on_its_mesh_eV": 5.23, "barrier_range_over_the_middle_atoms_eV": 0.78, "barrier_definition": "The bulk's HSE06 conduction edge, lined up on the electrostatic potential at the slab's middle atoms, less the slab's r²SCAN+rVV10 Fermi level. The range is the span of those atoms' line-ups. That span is between single sites of a thin, relaxed slab, and isn't the mean's error. In 173 test designs the innermost atoms alone moved the mean by at most about 0.25 eV.", "bulk_HSE06_and_r2SCAN_edges_seconds_on_16_CPUs": 103, "crystals": ["ZrO₂ is indexed in P21/c, with a = 5.131 Å, b = 5.232 Å, c = 5.290 Å, β = 99.2°, as DFT relaxed it.", "CuAu is indexed in P4/mmm, with a = 2.845 Å, c = 3.533 Å, as DFT relaxed it. It started from the Crystallography Open Database's entry 9004223, which PET-MAD relaxed first."], "structure_relaxed_by_PET_MAD": {"cell_angstrom": [[3.255, 6.566, 0.0], [-10.254, 6.566, 0.0], [0.0, 0.0, 28.515]], "elements": ["O", "O", "O", "O", "O", "O", "Zr", "Zr", "O", "O", "Zr", "Zr", "Zr", "Zr", "O", "O", "Zr", "Zr", "O", "O", "O", "O", "O", "O", "O", "O", "O", "O", "O", "O", "Zr", "Zr", "O", "O", "Zr", "Zr", "Zr", "Zr", "O", "O", "Zr", "Zr", "O", "O", "O", "O", "O", "O", "O", "O", "O", "O", "O", "O", "Zr", "Zr", "O", "O", "Zr", "Zr", "Zr", "Zr", "O", "O", "Zr", "Zr", "O", "O", "O", "O", "O", "O", "Cu", "Cu", "Cu", "Cu", "Cu", "Cu", "Cu", "Au", "Au", "Au", "Au", "Au", "Au", "Au", "Cu", "Cu", "Cu", "Cu", "Cu", "Cu", "Cu", "Au", "Au", "Au", "Au", "Au", "Au", "Au", "Cu", "Cu", "Cu", "Cu", "Cu", "Cu", "Cu", "Au", "Au", "Au", "Au", "Au", "Au", "Au", "Cu", "Cu", "Cu", "Cu", "Cu", "Cu", "Cu", "Au", "Au", "Au", "Au", "Au", "Au", "Au"], "positions_angstrom": [[-1.772, 8.137, 5.5], [-8.527, 8.137, 5.5], [-2.052, 2.448, 5.938], [-5.552, 9.013, 5.938], [-3.531, 5.801, 6.017], [-7.031, 12.367, 6.017], [-0.044, 1.498, 6.373], [-3.543, 8.064, 6.373], [0.113, 3.634, 6.358], [-3.386, 10.199, 6.358], [-1.899, 4.407, 6.643], [-5.399, 10.973, 6.643], [1.436, 5.115, 6.913], [-5.319, 5.115, 6.913], [-0.53, 6.0, 6.698], [-7.284, 6.0, 6.698], [-0.401, 8.067, 6.938], [-7.156, 8.067, 6.938], [-3.859, 3.671, 7.44], [-7.359, 10.236, 7.44], [1.6, 7.091, 7.634], [-5.155, 7.091, 7.634], [-2.37, 8.015, 7.989], [-9.124, 8.015, 7.989], [-1.653, 4.09, 8.623], [-5.153, 10.656, 8.623], [1.15, 4.805, 9.0], [-5.605, 4.805, 9.0], [-0.13, 8.273, 9.226], [-6.884, 8.273, 9.226], [-3.63, 3.917, 9.546], [-7.13, 10.483, 9.546], [-3.412, 5.962, 9.634], [-6.912, 12.528, 9.634], [1.375, 6.855, 9.808], [-5.38, 6.855, 9.808], [-2.111, 7.52, 9.969], [-8.865, 7.52, 9.969], [-0.567, 1.86, 10.145], [-4.072, 8.43, 10.137], [-0.371, 3.898, 10.233], [-3.87, 10.458, 10.241], [-0.594, 6.11, 10.567], [-7.334, 6.103, 10.574], [-1.879, 9.573, 10.817], [-8.633, 9.549, 10.802], [-2.317, 3.743, 11.149], [-5.826, 10.315, 11.167], [1.622, 6.422, 11.837], [-5.116, 6.411, 11.817], [-2.368, 7.316, 12.175], [-9.089, 7.236, 12.191], [-0.105, 4.159, 12.354], [-3.64, 10.691, 12.384], [-0.378, 6.353, 12.747], [-7.11, 6.325, 12.757], [-0.209, 8.4, 13.006], [-6.963, 8.384, 13.009], [-2.165, 9.286, 12.945], [1.339, 2.705, 12.88], [-2.08, 3.398, 13.125], [-5.613, 9.965, 13.167], [-4.094, 4.22, 13.352], [-7.6, 10.809, 13.32], [2.832, 6.337, 13.464], [-3.899, 6.315, 13.426], [-0.528, 1.982, 13.641], [-4.067, 8.557, 13.816], [-1.928, 5.38, 13.752], [-5.369, 11.933, 13.933], [0.937, 6.272, 14.314], [-5.757, 6.204, 14.262], [0.536, 6.771, 16.18], [-3.282, 3.037, 16.328], [-3.794, 5.88, 16.439], [-4.882, 11.54, 15.999], [-4.299, 8.715, 15.942], [-8.664, 7.835, 16.309], [1.078, 3.96, 16.354], [-0.84, 2.135, 16.332], [-1.409, 4.895, 16.363], [-1.904, 7.737, 16.229], [-6.246, 6.867, 16.424], [-2.421, 10.553, 16.321], [-6.766, 9.642, 16.255], [-7.254, 12.466, 16.443], [2.63, 7.291, 18.605], [-1.173, 3.505, 18.567], [-1.727, 6.338, 18.549], [-6.008, 5.398, 18.579], [-2.228, 9.14, 18.55], [-6.566, 8.224, 18.574], [-7.088, 10.988, 18.603], [0.177, 8.155, 18.513], [-3.614, 4.435, 18.612], [-4.142, 7.336, 18.537], [-5.191, 12.863, 18.515], [-4.656, 10.096, 18.339], [-8.998, 9.139, 18.603], [0.719, 5.4, 18.541], [0.195, 6.747, 20.799], [-0.34, 9.561, 20.799], [-4.13, 5.809, 20.799], [-5.2, 11.437, 20.799], [-4.665, 8.623, 20.799], [-8.989, 7.685, 20.799], [0.73, 3.934, 20.799], [-1.165, 2.058, 20.799], [-1.7, 4.871, 20.799], [-2.235, 7.685, 20.799], [-6.56, 6.747, 20.799], [-2.77, 10.499, 20.799], [-7.095, 9.561, 20.799], [2.625, 5.809, 20.799], [1.897, 7.116, 23.015], [-1.893, 3.364, 23.015], [-2.428, 6.178, 23.015], [-3.498, 11.806, 23.015], [-2.963, 8.992, 23.015], [-7.288, 8.054, 23.015], [-7.823, 10.868, 23.015], [-0.533, 8.054, 23.015], [-4.323, 4.302, 23.015], [-4.858, 7.116, 23.015], [-5.928, 12.744, 23.015], [-5.393, 9.93, 23.015], [0.537, 2.427, 23.015], [0.002, 5.24, 23.015]]}, "structure_relaxed_by_DFT": {"cell_angstrom": [[3.255, 6.566, 0.0], [-10.254, 6.566, 0.0], [0.0, 0.0, 28.515]], "elements": ["O", "O", "O", "O", "O", "O", "Zr", "Zr", "O", "O", "Zr", "Zr", "Zr", "Zr", "O", "O", "Zr", "Zr", "O", "O", "O", "O", "O", "O", "O", "O", "O", "O", "O", "O", "Zr", "Zr", "O", "O", "Zr", "Zr", "Zr", "Zr", "O", "O", "Zr", "Zr", "O", "O", "O", "O", "O", "O", "O", "O", "O", "O", "O", "O", "Zr", "Zr", "O", "O", "Zr", "Zr", "Zr", "Zr", "O", "O", "Zr", "Zr", "O", "O", "O", "O", "O", "O", "Cu", "Cu", "Cu", "Cu", "Cu", "Cu", "Cu", "Au", "Au", "Au", "Au", "Au", "Au", "Au", "Cu", "Cu", "Cu", "Cu", "Cu", "Cu", "Cu", "Au", "Au", "Au", "Au", "Au", "Au", "Au", "Cu", "Cu", "Cu", "Cu", "Cu", "Cu", "Cu", "Au", "Au", "Au", "Au", "Au", "Au", "Au", "Cu", "Cu", "Cu", "Cu", "Cu", "Cu", "Cu", "Au", "Au", "Au", "Au", "Au", "Au", "Au"], "positions_angstrom": [[-1.772, 8.137, 5.5], [-8.527, 8.137, 5.5], [-2.052, 2.448, 5.938], [-5.552, 9.013, 5.938], [-3.531, 5.801, 6.017], [-7.031, 12.367, 6.017], [-0.044, 1.498, 6.373], [-3.543, 8.064, 6.373], [0.113, 3.634, 6.358], [-3.386, 10.199, 6.358], [-1.899, 4.407, 6.643], [-5.399, 10.973, 6.643], [1.436, 5.115, 6.913], [-5.319, 5.115, 6.913], [-0.53, 6.0, 6.698], [-7.284, 6.0, 6.698], [-0.401, 8.067, 6.938], [-7.156, 8.067, 6.938], [-3.859, 3.671, 7.44], [-7.359, 10.236, 7.44], [1.6, 7.091, 7.634], [-5.155, 7.091, 7.634], [-2.37, 8.015, 7.989], [-9.124, 8.015, 7.989], [-1.653, 4.09, 8.623], [-5.153, 10.656, 8.623], [1.15, 4.805, 9.0], [-5.605, 4.805, 9.0], [-0.13, 8.273, 9.226], [-6.884, 8.273, 9.226], [-3.63, 3.917, 9.546], [-7.13, 10.483, 9.546], [-3.412, 5.962, 9.634], [-6.912, 12.528, 9.634], [1.375, 6.855, 9.808], [-5.38, 6.855, 9.808], [-2.111, 7.52, 9.969], [-8.865, 7.52, 9.969], [-0.573, 1.861, 10.127], [-4.08, 8.429, 10.125], [-0.376, 3.896, 10.24], [-3.871, 10.457, 10.251], [-0.602, 6.105, 10.549], [-7.341, 6.098, 10.552], [-1.884, 9.576, 10.803], [-8.641, 9.551, 10.785], [-2.321, 3.739, 11.14], [-5.827, 10.321, 11.153], [1.619, 6.402, 11.803], [-5.119, 6.371, 11.784], [-2.367, 7.32, 12.159], [-9.09, 7.235, 12.165], [-0.107, 4.147, 12.348], [-3.638, 10.686, 12.379], [-0.373, 6.35, 12.738], [-7.11, 6.321, 12.745], [-0.206, 8.399, 12.969], [-6.96, 8.381, 12.948], [-2.161, 9.287, 12.965], [1.342, 2.701, 12.882], [-2.073, 3.386, 13.131], [-5.611, 9.957, 13.164], [-4.094, 4.217, 13.351], [-7.606, 10.804, 13.29], [2.84, 6.32, 13.431], [-3.885, 6.31, 13.386], [-0.535, 1.957, 13.6], [-4.084, 8.539, 13.76], [-1.93, 5.379, 13.716], [-5.377, 11.941, 13.902], [0.938, 6.25, 14.273], [-5.753, 6.232, 14.224], [0.542, 6.807, 16.098], [-3.281, 3.04, 16.23], [-3.776, 5.864, 16.389], [-4.881, 11.528, 15.964], [-4.305, 8.732, 15.86], [-8.646, 7.843, 16.24], [1.1, 3.981, 16.228], [-0.822, 2.162, 16.231], [-1.387, 4.895, 16.283], [-1.916, 7.737, 16.16], [-6.22, 6.862, 16.339], [-2.42, 10.533, 16.266], [-6.747, 9.651, 16.205], [-7.249, 12.485, 16.417], [2.73, 7.338, 18.537], [-1.089, 3.518, 18.482], [-1.647, 6.347, 18.463], [-5.92, 5.416, 18.494], [-2.135, 9.141, 18.499], [-6.483, 8.238, 18.493], [-6.992, 11.005, 18.538], [0.259, 8.16, 18.408], [-3.544, 4.429, 18.509], [-4.071, 7.342, 18.452], [-5.109, 12.883, 18.413], [-4.574, 10.102, 18.278], [-8.916, 9.174, 18.49], [0.796, 5.413, 18.425], [0.146, 6.743, 20.683], [-0.389, 9.557, 20.683], [-4.178, 5.805, 20.683], [-5.248, 11.432, 20.683], [-4.713, 8.619, 20.683], [-9.038, 7.681, 20.683], [0.681, 3.929, 20.683], [-1.214, 2.053, 20.683], [-1.748, 4.867, 20.683], [-2.284, 7.681, 20.683], [-6.608, 6.743, 20.683], [-2.818, 10.495, 20.683], [-7.143, 9.557, 20.683], [2.576, 5.805, 20.683], [1.848, 7.112, 22.899], [-1.942, 3.36, 22.899], [-2.477, 6.174, 22.899], [-3.547, 11.802, 22.899], [-3.012, 8.988, 22.899], [-7.337, 8.05, 22.899], [-7.872, 10.864, 22.899], [-0.582, 8.05, 22.899], [-4.372, 4.298, 22.899], [-4.907, 7.112, 22.899], [-5.977, 12.74, 22.899], [-5.442, 9.926, 22.899], [0.488, 2.422, 22.899], [-0.047, 5.236, 22.899]]}, "run_times": ["search of a film's placings with PET-MAD (128 atoms): 139 s on 16 vCPUs (AMD EPYC).", "r²SCAN+rVV10 relaxation of a slab, 5 runs (56 to 128 atoms): 79 to 446 s each on 16 vCPUs (AMD EPYC).", "r²SCAN+rVV10 levels of a slab (128 atoms): 122 s on 16 vCPUs (AMD EPYC)."]}